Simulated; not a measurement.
{"formula": "Ba5SrIn6", "space_group": "Immm", "property": "relaxed structure and formation energy", "method": {"name": "r²SCAN", "program": "dft", "known_error": "On alloys and other crystals with few anions or none in our tests, it missed measured formation enthalpies by 0.05 eV per atom and volumes by 1.5% on average. Its competing phases and elements may have used any of our builds. Put on one zero, their energies agreed within 0.13 meV per atom in nine of ten, but about one magnetic run in fifty ended in another state."}, "notes": ["A learned potential took the relaxation's first steps, and DFT finished it. No distortion of lower symmetry was looked for, except any that an order of spins or orbitals brings, so the crystal may be unstable against one.", "The hull is built from a list of measured and predicted phases of these elements, in the same method. Most of those were relaxed by a learned potential and then loosely by DFT, which in a few left the potential's cell as it was.", "A label such as Ba1 counts that element's sites, in the structure's order.", "The formation energy is relative to bcc Ba, fcc Sr (ferromagnetic in r²SCAN, unlike the real metal; the moments lower that metal by about 8 meV per Sr atom) and tetragonal In.", "Our list of phases has no other structure of this formula, so none was compared."], "caution": "Some of these results are doubtful; see the notes after them.", "structure": {"cell": {"a": 6.066, "b": 8.309, "c": 18.131}, "sites": [["Ba", "2a", 0, 0, 0], ["Ba", "4i", 0, 0, 0.3204], ["Ba", "4j", 0.5, 0, 0.1579], ["Sr", "2d", 0.5, 0, 0.5], ["In", "4h", 0, 0.2077, 0.5], ["In", "8l", 0, 0.2775, 0.1614]], "relaxed_in": "r²SCAN", "before_relaxation": {"source": "a calculated one from the Alexandria database", "space_group": "Immm", "cell": {"a": 6.039, "b": 8.387, "c": 18.095}, "sites": [["Ba", "2a", 0, 0, 0], ["Ba", "4i", 0, 0, 0.3219], ["Ba", "4j", 0.5, 0, 0.1593], ["Sr", "2d", 0.5, 0, 0.5], ["In", "4h", 0, 0.2123, 0.5], ["In", "8l", 0, 0.2748, 0.1617]]}}, "values": {"formation_energy_eV_per_atom": -0.536, "energy_above_hull_meV_per_atom": 41, "cohesive_energy_eV_per_atom": 2.73, "band_gap_eV": 0.0, "states_at_fermi_level_per_eV_per_atom": 0.19, "unenhanced_sommerfeld_coefficient_mJ_per_K2_per_mol_of_atoms": 0.44, "density_g_per_cm3": 5.32, "volume_Å3_per_atom": 38.08, "magnetic_order": "antiferromagnetic", "kind_of_order_is_decided_in_this_method": true, "net_moment_μB_per_formula_unit": 0.0, "dimensions_of_bonding": 3, "is_polar": false, "nearest_neighbours_Å": {"In–In": 3.45, "Sr–In": 3.46, "Ba–In": 3.57}, "neighbours": {"Ba1": "8 In (4 at 3.73 and 4 at 3.89 Å), 2 Sr at 4.15 Å and 4 Ba at 4.17 Å", "Ba2": "8 In (4 at 3.57 and 4 at 3.69 Å) and 4 Ba (2 at 4.17 and 2 at 4.23 Å)", "Ba3": "8 In (2 at 3.75, 2 at 3.76 and 4 at 3.81 Å) and 6 Ba (4 at 4.17 and 2 at 4.23 Å)", "Sr": "8 In (4 at 3.46 and 4 at 3.49 Å) and 2 Ba at 4.15 Å", "In1": "1 In at 3.45 Å, 2 Sr at 3.49 Å and 6 Ba (2 at 3.69, 2 at 3.75 and 2 at 3.89 Å)", "In2": "1 Sr at 3.46 Å, 7 Ba at 3.57 to 3.81 Å and 1 In at 3.70 Å"}, "lowest_mixture_of_other_formulas": [{"formula": "BaIn", "space_group": "Cmcm", "share_of_atoms": 0.833, "formation_energy_eV_per_atom": -0.579, "structure_is_from": "the Materials Project"}, {"formula": "SrIn", "space_group": "Fdd2", "share_of_atoms": 0.167, "formation_energy_eV_per_atom": -0.564, "structure_is_from": "the Materials Project"}], "energy_above_that_mixture_meV_per_atom": 41}, "notes_on_the_results": {"notes": ["The states at the Fermi level are averaged over about 0.1 eV. Its bands overlap so little that this average may be what gives it most of them, so they and the Sommerfeld coefficient are only rough.", "The relaxed crystal is itself among the listed phases, one from Alexandria.", "Only some starts reach its moments, and DFT often gives such a metal moments that the real one lacks, so this one's may not be real.", "It has no gap, as the valence and conduction bands overlap, by at least 0.19 eV."]}, "run_times": {"relaxation_and_ground_state": ["The learned potential PET-MAD, first guess at the structure, which DFT may not use (12 atoms): 13 s on 4 vCPUs (AMD EPYC).", "r²SCAN single point, 6 runs (12 atoms): from 17 s (72 k-points, light settings) to 46 s (72 k-points, spin-polarised, light settings) on 4 vCPUs (AMD EPYC), summing to 3.5 min.", "r²SCAN single point, 14 runs (spin-polarised, light settings): from 13 s (12 atoms, 72 k-points) to 32 s (24 atoms, 36 k-points) on 16 vCPUs (AMD EPYC), summing to 5.2 min.", "r²SCAN relaxation, 3 runs (12 atoms): from 15 s (96 k-points, 5 steps) to 73 s (192 k-points, spin-polarised, 4 steps) on 16 vCPUs (AMD EPYC), summing to 1.8 min.", "r²SCAN single point with band energies, 3 runs (12 atoms, 192 k-points, spin-polarised): from 61 s (bands at 52 k-points) to 93 s (bands at 108 k-points) on 16 vCPUs (AMD EPYC), summing to 3.6 min.", "Together these used 3.1 vCPU-hours."]}}